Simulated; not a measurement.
{"formula": "LiAl(PO4)(OH)", "space_group": "P-1", "property": "the electronic and static permittivities, Born charges and optical vibrations at Γ", "method": {"name": "the dielectric response, starting from the crystal as relaxed in r²SCAN0", "program": "our DFT code", "run_in": "r²SCAN0", "as_run": ["Our DFT code calculated the response to a field and the vibrations at Γ by perturbation theory in r²SCAN0, for the relaxed crystal. The force constants come from a coarser k-mesh than usual, and are corrected by the change that r²SCAN shows between the two."], "by_quantity": ["birefringence: r²SCAN0, of the electrons alone, at long wavelengths; in size", "refractive index: r²SCAN0, of the electrons alone, at long wavelengths"], "in_general": "Perturbation theory gives the electronic permittivity and, except in most magnets, the Born charges. Where it can't take the ground state's functional, another stands in. Harmonic vibrations give the ions' part. Against measurements, r²SCAN's electronic permittivity was typically 5% off (HSE06's 2%), at worst 31% high or 66% low, and the top frequency 3%. Across 120 crystals, r²SCAN's static permittivity was typically 4% off below 20, and 21% above. Our DFT code gives the electrons' response and force constants. A repeat uses VASP. Our own scripts take slopes where runs give only forces or Berry phases, impose symmetry and sum rules, find the modes, and apply Gonze and Lee's formulas."}, "notes": ["Our DFT code calculated the response to a field and the vibrations at Γ by perturbation theory in r²SCAN0, for the relaxed crystal. The force constants come from a coarser k-mesh than usual, and are corrected by the change that r²SCAN shows between the two."], "values": {"electronic_permittivity": 2.53, "static_permittivity": 6.6, "refractive_index": 1.591, "birefringence": 0.027, "lowest_optical_vibration_at_Γ_in_cm⁻¹": 147, "highest_vibration_at_Γ_without_the_longitudinal_shift_in_cm⁻¹": 3686, "highest_vibration_at_Γ_with_the_longitudinal_shift_in_cm⁻¹": 3709}, "structure": {"cell": {"a": 5.004, "b": 5.157, "c": 7, "alpha": 106.54, "beta": 109.41, "gamma": 97.82}, "sites": [["Li", "2i", 0.2497, 0.6086, 0.1838], ["Al", "1a", 0, 0, 0], ["Al", "1b", 0, 0, 0.5], ["H", "2i", 0.3398, 0.0701, 0.3473], ["P", "2i", 0.3255, 0.6407, 0.7676], ["O", "2i", 0.1222, 0.6734, 0.8909], ["O", "2i", 0.1389, 0.9598, 0.2748], ["O", "2i", 0.2593, 0.7889, 0.6046], ["O", "2i", 0.3034, 0.3318, 0.6617], ["O", "2i", 0.3563, 0.2391, 0.0733]], "relaxed_in": "r²SCAN0", "starting_structure": "a measured one from the Crystallography Open Database"}, "notes_on_the_results": {"notes": ["Electronic permittivity ε∞, with the ions held: principal values of 2.49, 2.52 and 2.58, with a mean of 2.53. Well below the gap and above the vibrations, the mean gives a refractive index of 1.591, and the birefringence is 0.027.", "Born charges in e, as means over directions, with their range over an element's sites: Li +1.09, Al +3.12 to +3.22, H +0.55, P +3.50, O −1.72 to −1.48.", "Static permittivity, with the ions free and the cell held: principal values of 6.22, 6.57 and 7.12, with a mean of 6.64. Of the 4.10 that the ions add to the mean, 0.57 comes from the vibration at 464 cm⁻¹ (kinetic energy 46% Al, 39% O and 12% Li), 0.46 from that at 483 cm⁻¹ (64% O and 25% Al) and 0.35 from that at 387 cm⁻¹ (63% Al, 23% O and 12% Li). The lowest vibration that adds 0.1 or more is at 201 cm⁻¹ (71% O and 18% Li), and adds 0.18. The polar vibrations' mean frequency, weighted by what each adds and taken over inverse squares, is 387 cm⁻¹.", "Optical vibrations at Γ, without the longitudinal shift, run from 147 to 3686 cm⁻¹, and number 51. The lowest one's kinetic energy is 88% O and 11% P, and the highest one's 94% H. With the field that a long polar wave brings, the highest frequency in any direction is 3709 cm⁻¹."]}, "run_times": {"this_calculation": ["Our DFT code, r²SCAN0 DFPT Γ-point phonons with their ground state (18 atoms, 36 k-points): 31 min on 16 vCPUs (Intel Xeon).", "Our DFT code, r²SCAN DFPT Γ-point phonons with their ground state, 2 runs (18 atoms): 21 s (36 k-points) and 35 s (72 k-points) on 16 vCPUs (AMD EPYC).", "Our DFT code, r²SCAN0 single point (18 atoms, 18 k-points): 15 s on 16 vCPUs (AMD EPYC).", "Our DFT code, r²SCAN0 DFPT permittivity and Born charges with their ground state (18 atoms, 18 k-points): 2.8 min on 16 vCPUs (AMD EPYC).", "Together these used 9.4 vCPU-hours."]}}